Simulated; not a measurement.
{"subject": "A step of wet etching: the Si–H bond of SiH(OH)₂–H, attacked in water by water, with 3 further water molecules", "context": "The molecule can be a dissolved product of etching. The etchant is met in rinses and every aqueous bath. Clusters and etchants are crossed systematically, so this needn't be a workable etch, and one step's rate isn't a film's etch rate.", "cluster_smiles": "O[SiH:1](O)[H:2]", "etchant_smiles": "[OH2:3]", "numbered_atoms": "1 is the centre, 2 leaves it, and 3 or an atom like it attacks. Protons on N, O, S and halogens are free to move, so the names are of the starting forms.", "total_charge": 0, "method": {"search": "A learned potential (OrbMol-v2), with a correction for the solvent that we fitted to DFT, searched at random for the complexes, intermediates and saddles, with protons passing directly or by way of the other molecules. It kept only paths on which the named etchant breaks the named bond, though a water may bind the centre too, and which leave the cluster's other bonds whole. So an attack by another of the molecules, on another bond or on a capping group may be faster. Most of that search ran on a quicker network that we taught to copy the potential, which then refined the lowest. All structures are closed shells, so no path by way of radicals, or of the solid's own electrons and holes, was searched.", "structures_and_vibrations": "B3LYP-D4 in PySCF, in a C-PCM continuum of water with SMD's radii (but at least 2 Å for metals), then converged the lowest candidates, followed each saddle downhill to both its ends by relaxations in short steps, and gave the vibrations, by differences of its forces. Its basis is def2-SVP on H to F, and def2-TZVP on heavier atoms without the main groups' f functions, with diffuse functions on N, chalcogens and halogens. Every structure, vibration and energy here is from DFT or beyond. ", "energies": "Final energies are single points by PySCF, in the def2-TZVPD basis with density fitting, in SMD's continuum of water at 25 °C, with SMD18's radii for Br and I and at least 2 Å for each metal. Elements past Kr have def2's scalar-relativistic core potentials, and there is no other relativity, no spin–orbit coupling and no counterpoise correction. The second continuum is C-PCM, with 1.2 times the van der Waals radii (1.32 Å for H, and at least 2.4 Å for metals) and no surface tensions. The values in a vacuum are on the same structures. There most ions with two or more negative charges don't bind their last electrons, which only the basis holds in. CCSD(T) is a composite estimate of its basis limit in a vacuum, with ωB97M-V's solvation energy added: Hartree–Fock in quadruple zeta, MP2's correlation extrapolated from triple and quadruple zeta (both by PySCF), and Psi4's DLPNO-CCSD(T) less its local MP2 in triple zeta, with its normal cut-offs, but for a tight one on pairs and looser ones on triples. The bases are jun-cc-pV(n+d)Z for H, B to F and Al to Cl, cc-pwCVnZ for the d block, and aug-cc-pwCVnZ less its highest diffuse shell for the heavier p block, with core potentials from Cu on. The d block's outer cores and the heavier p block's d shells are correlated, and other cores are frozen. On 14 small reactions of ours, the local approximation was 0.014 eV (0.6% of their mean size) from canonical CCSD(T) on average, and at most 0.04 eV (3%), and bound every complex a little too weakly.", "charges_and_bond_orders": "Charges, Wiberg's bond orders (both in intrinsic atomic orbitals) and frontier levels are ωB97M-V's in SMD. Atoms are numbered by their lines in that point's own structure, and angles are in degrees.", "free_energies": "A free energy adds to each method's energy the zero-point and thermal terms of a rigid rotor and harmonic oscillator, with Grimme's free-rotor entropy for soft modes, at 1 mol/L. Each state is the lowest arrangement that was found for it, with no symmetry number or entropy of conformers, so values are for one bond. Changes of conformer and of hydrogen bonds, the moves of protons away from an intermediate's centre or within the reactants' and products' complexes, and a metal's uptake of water are all taken to be fast.", "barriers_and_rates": "The barrier is the largest rise in free energy along the path, from the separate reactants, their complex, or any intermediate that is reached before that rise's top. B3LYP-D4, with estimated thermal terms, judges which minima off the path are so reached. But where such a minimum seemed deep enough to raise the barrier, and its way in lay within about 30 kJ/mol of that top, ωB97M-V at 25 °C settles it for all methods. Every method's barrier is along the path that is lowest by ωB97M-V, which needn't be its own lowest. Rates are Eyring's, with no tunnelling or recrossing. The continuum is that of pure water at 25 °C at every temperature, which is a rough stand-in for a hot or concentrated bath, and its own entropy is counted in the energy. Bringing molecules together costs a gas's entropy here, so a barrier from the separate reactants probably grows too fast with temperature, by roughly 15 kJ/mol in 100 K, and these rates give no reliable activation energy."}, "known_errors": "These calculations missed their check against measurements, in every method. On 31 measured rates of molecules in water, ωB97M-V's barriers are 13 kJ/mol (17%) off on average, which is over a hundredfold in rate. It orders 49 of 53 clearly different pairs of molecules' rates rightly, but its differences are about as far off as the measured ones are large. Against 19 etch rates of Si, Ge and their compounds, each taken as one site's barrier, it's 27 kJ/mol (30%) off, and orders only 16 of 21 clear pairs rightly, so it doesn't predict selectivities. Its 22 activation energies are 30 kJ/mol (51%) too low on average. No molecule tested an oxidation, fluoride's attack on Si, or any bond of Si or Ge but Si–O, and nothing tested HfO₂, ZrO₂, a low-k film or any III–V compound but AlN. For Si–Si and Si–H bonds, ωB97M-V's barriers are 4 kJ/mol (5%) off on average against five etch rates of silicon, in baths with no oxidant. In our own tests, three new searches in place of the one, with an earlier and less thorough way of following them up, moved 102 barriers by 4 kJ/mol (6%) on average, 13 of them by over 10, and by at most 26. Converging and vibrating the structures again in a triple-zeta basis on every atom moved 21 smaller cases' barriers by 1.2 kJ/mol (1.4%) on average, and by at most 4. The forces leave out the grid's response. Adding it, on a finer grid, moved 34 structures' free energies by 0.3 kJ/mol on average (0.4% of a typical barrier), and by at most 3.", "separate_reactants": {"about": "The zero of every level is the cluster alone at 1 mol/L, and the etchant together with its waters at 13.8 mol/L, which is pure water's 55.3 shared among such clusters, each in the continuum.", "cluster": {"centre": "Si2", "centre's_charge": 1.41, "centre's_neighbours": [{"atoms": "Si2–H5", "group": "H, which leaves", "length_ang": 1.48, "bond_order": 0.87, "charge": -0.22}, {"atoms": "Si2–O1", "group": "OH", "length_ang": 1.652, "bond_order": 0.76, "charge": -0.92, "hydrogen_bonds_accepted": 0, "angle_from_the_leaving_atom": 110}, {"atoms": "Si2–O3", "group": "OH", "length_ang": 1.651, "bond_order": 0.76, "charge": -0.92, "hydrogen_bonds_accepted": 0, "angle_from_the_leaving_atom": 110}, {"atoms": "Si2–H6", "group": "H", "length_ang": 1.472, "bond_order": 0.89, "charge": -0.19, "angle_from_the_leaving_atom": 114}], "highest_filled_eV": -11.205, "lowest_empty_eV": 0.909}, "etchant_with_its_waters": {"molecules": "4 H₂O", "highest_filled_eV": -11.552}}, "mechanism": "associative: the centre takes a new group, and the bond breaks afterwards", "lowest_path_found": [{"point": "the reactants' complex", "molecules": "SiH₄O₂ + 4 H₂O", "free_energy_at_25_C_kJ_per_mol": {"ωB97M-V": 12.7, "PBE0-D3(BJ)": 8.0, "r²SCAN-D4": 6.7, "LC-ωPBE-D3(BJ)": 13.7, "CCSD(T)": 14.0, "ωB97M-V in C-PCM": 10.6}, "energy_without_thermal_terms_by_ωB97M-V_kJ_per_mol": -34.4, "centre": "Si2", "centre's_charge": 1.38, "centre's_neighbours": [{"atoms": "Si2–H4", "group": "H, which leaves", "length_ang": 1.48, "bond_order": 0.88, "charge": -0.2}, {"atoms": "Si2–O1", "group": "OH", "length_ang": 1.645, "bond_order": 0.77, "charge": -0.94, "hydrogen_bonds_accepted": 0, "angle_from_the_leaving_atom": 105}, {"atoms": "Si2–O3", "group": "OH", "length_ang": 1.65, "bond_order": 0.76, "charge": -0.92, "hydrogen_bonds_accepted": 1, "angle_from_the_leaving_atom": 112}, {"atoms": "Si2–H10", "group": "H", "length_ang": 1.481, "bond_order": 0.87, "charge": -0.21, "angle_from_the_leaving_atom": 111}]}, {"point": "saddle 1", "what": "Between the two ends of its descents, Si2–O5 forms and H14 moves from O5 to O6.", "unstable_mode_per_cm": "623i", "that_mode_mostly_changes": ["O5–H14", "O6–H14"], "free_energy_at_25_C_kJ_per_mol": {"ωB97M-V": 75.1, "PBE0-D3(BJ)": 68.7, "r²SCAN-D4": 63.3, "LC-ωPBE-D3(BJ)": 73.5, "CCSD(T)": 83.3, "ωB97M-V in C-PCM": 77.1}, "energy_without_thermal_terms_by_ωB97M-V_kJ_per_mol": 33.2, "note": "By ωB97M-V, with the thermal terms, it lies under a neighbouring minimum, and so is no barrier from that side.", "centre": "Si2", "centre's_charge": 1.38, "centre's_neighbours": [{"atoms": "Si2–H4", "group": "H, which leaves", "length_ang": 1.515, "bond_order": 0.76, "charge": -0.3}, {"atoms": "Si2–O1", "group": "OH", "length_ang": 1.722, "bond_order": 0.64, "charge": -0.9, "hydrogen_bonds_accepted": 1, "angle_from_the_leaving_atom": 94}, {"atoms": "Si2–O3", "group": "OH", "length_ang": 1.708, "bond_order": 0.69, "charge": -0.93, "hydrogen_bonds_accepted": 0, "angle_from_the_leaving_atom": 90}, {"atoms": "Si2–O5", "group": "OH₂", "length_ang": 1.818, "bond_order": 0.5, "charge": -0.77, "hydrogen_bonds_accepted": 0, "angle_from_the_leaving_atom": 88}, {"atoms": "Si2–H10", "group": "H", "length_ang": 1.514, "bond_order": 0.75, "charge": -0.3, "angle_from_the_leaving_atom": 173}], "other_changing_bonds": [{"atoms": "O5–H14", "length_ang": 1.206, "bond_order": 0.42}, {"atoms": "O6–H14", "length_ang": 1.215, "bond_order": 0.41}]}, {"point": "intermediate 1", "what": "an adduct", "molecules": "SiH₅O₃⁻ + H₃O⁺ + 2 H₂O", "free_energy_at_25_C_kJ_per_mol": {"ωB97M-V": 80.8, "PBE0-D3(BJ)": 74.7, "r²SCAN-D4": 69.5, "LC-ωPBE-D3(BJ)": 80.2, "CCSD(T)": 89.4, "ωB97M-V in C-PCM": 86.1}, "energy_without_thermal_terms_by_ωB97M-V_kJ_per_mol": 28.6, "centre": "Si2", "centre's_charge": 1.38, "centre's_neighbours": [{"atoms": "Si2–H4", "group": "H, which leaves", "length_ang": 1.525, "bond_order": 0.74, "charge": -0.31}, {"atoms": "Si2–O1", "group": "OH", "length_ang": 1.715, "bond_order": 0.67, "charge": -0.94, "hydrogen_bonds_accepted": 0, "angle_from_the_leaving_atom": 89}, {"atoms": "Si2–O3", "group": "OH", "length_ang": 1.737, "bond_order": 0.62, "charge": -0.9, "hydrogen_bonds_accepted": 1, "angle_from_the_leaving_atom": 92}, {"atoms": "Si2–O8", "group": "OH", "length_ang": 1.763, "bond_order": 0.57, "charge": -0.86, "hydrogen_bonds_accepted": 1, "angle_from_the_leaving_atom": 91}, {"atoms": "Si2–H10", "group": "H", "length_ang": 1.524, "bond_order": 0.73, "charge": -0.31, "angle_from_the_leaving_atom": 178}]}, {"point": "saddle 2", "what": "Between the two ends of its descents, Si2–H4 breaks and H12 moves from O5 to H4.", "unstable_mode_per_cm": "970i", "that_mode_mostly_changes": ["O5–H12", "H4–H12"], "free_energy_at_25_C_kJ_per_mol": {"ωB97M-V": 103.5, "PBE0-D3(BJ)": 91.0, "r²SCAN-D4": 77.4, "LC-ωPBE-D3(BJ)": 103.3, "CCSD(T)": 111.7, "ωB97M-V in C-PCM": 106.4}, "energy_without_thermal_terms_by_ωB97M-V_kJ_per_mol": 57.7, "centre": "Si2", "centre's_charge": 1.53, "centre's_neighbours": [{"atoms": "Si2–H4", "group": "H, which leaves", "length_ang": 1.697, "bond_order": 0.4, "charge": -0.28}, {"atoms": "Si2–O1", "group": "OH", "length_ang": 1.694, "bond_order": 0.67, "charge": -0.89, "hydrogen_bonds_accepted": 1, "angle_from_the_leaving_atom": 85}, {"atoms": "Si2–O3", "group": "OH", "length_ang": 1.728, "bond_order": 0.61, "charge": -0.96, "hydrogen_bonds_accepted": 0, "angle_from_the_leaving_atom": 178}, {"atoms": "Si2–O8", "group": "OH", "length_ang": 1.689, "bond_order": 0.68, "charge": -0.88, "hydrogen_bonds_accepted": 1, "angle_from_the_leaving_atom": 85}, {"atoms": "Si2–H10", "group": "H", "length_ang": 1.486, "bond_order": 0.81, "charge": -0.25, "angle_from_the_leaving_atom": 83}], "other_changing_bonds": [{"atoms": "H4–H12", "length_ang": 1.017, "bond_order": 0.36}, {"atoms": "O5–H12", "length_ang": 1.21, "bond_order": 0.44}]}, {"point": "the products' complex", "molecules": "SiH₄O₃ + H₂ + 3 H₂O", "free_energy_at_25_C_kJ_per_mol": {"ωB97M-V": -79.4, "PBE0-D3(BJ)": -74.1, "r²SCAN-D4": -86.5, "LC-ωPBE-D3(BJ)": -74.7, "CCSD(T)": -78.4, "ωB97M-V in C-PCM": -83.9}, "energy_without_thermal_terms_by_ωB97M-V_kJ_per_mol": -100.7, "centre": "Si2", "centre's_charge": 1.68, "centre's_neighbours": [{"atoms": "Si2–H4", "group": "H₂, which leaves", "length_ang": 3.898, "bond_order": 0, "charge": -0.0}, {"atoms": "Si2–O1", "group": "OH", "length_ang": 1.664, "bond_order": 0.69, "charge": -0.9, "hydrogen_bonds_accepted": 1}, {"atoms": "Si2–O3", "group": "OH", "length_ang": 1.634, "bond_order": 0.78, "charge": -0.93, "hydrogen_bonds_accepted": 0}, {"atoms": "Si2–O8", "group": "OH", "length_ang": 1.634, "bond_order": 0.79, "charge": -0.94, "hydrogen_bonds_accepted": 0}, {"atoms": "Si2–H10", "group": "H", "length_ang": 1.469, "bond_order": 0.86, "charge": -0.21}]}], "barrier": {"at_25_C_kJ_per_mol": {"ωB97M-V": 103.5, "PBE0-D3(BJ)": 91.0, "r²SCAN-D4": 77.4, "LC-ωPBE-D3(BJ)": 103.3, "CCSD(T)": 111.7, "ωB97M-V in C-PCM": 106.4}, "range_over_the_methods_kJ_per_mol": 34.3, "that_range_as_percent_of_ωB97M-V's_barrier": 33, "by_ωB97M-V_it_runs": "from the separate reactants to saddle 2", "its_parts_by_ωB97M-V_kJ_per_mol": {"energy_in_a_vacuum": 41.1, "the_continuum": 16.6, "zero_point_energy": 1.6, "thermal_enthalpy": -4.6, "minus_T_times_entropy": 48.8}, "the_same_rise_by_the_structures'_B3LYP-D4_kJ_per_mol": 106.7}, "rates": [{"celsius": 25, "barrier_by_ωB97M-V_kJ_per_mol": 103.5, "log10_of_the_rate_per_second_in_pure_water": {"ωB97M-V": -5.3, "PBE0-D3(BJ)": -3.1, "r²SCAN-D4": -0.8, "LC-ωPBE-D3(BJ)": -5.3, "CCSD(T)": -6.8, "ωB97M-V in C-PCM": -5.8}}, {"celsius": 80, "barrier_by_ωB97M-V_kJ_per_mol": 112.8, "log10_of_the_rate_per_second_in_pure_water": {"ωB97M-V": -3.8, "PBE0-D3(BJ)": -2.0, "r²SCAN-D4": 0.0, "LC-ωPBE-D3(BJ)": -3.8, "CCSD(T)": -5.0, "ωB97M-V in C-PCM": -4.2}}, {"celsius": 160, "barrier_by_ωB97M-V_kJ_per_mol": 126.4, "log10_of_the_rate_per_second_in_pure_water": {"ωB97M-V": -2.3, "PBE0-D3(BJ)": -0.8, "r²SCAN-D4": 0.9, "LC-ωPBE-D3(BJ)": -2.3, "CCSD(T)": -3.3, "ωB97M-V in C-PCM": -2.6}}], "net_reaction": {"about": "That bond's reaction with the neutral reagent, between separate molecules in the continuum with no explicit water, each at 1 mol/L but for water, which is pure. Against eight measured equilibria, ωB97M-V's net reactions are 28 kJ/mol (109%) too favourable for the four in which HF replaces a borate's OH, and 6 (47%) off on average for the rest.", "smiles": "O + O[SiH2]O >> O[SiH](O)O + [H][H]", "free_energy_at_25_C_kJ_per_mol": {"ωB97M-V": -91.4, "PBE0-D3(BJ)": -84.3, "r²SCAN-D4": -97.1, "LC-ωPBE-D3(BJ)": -87.0, "CCSD(T)": -90.5, "ωB97M-V in C-PCM": -99.0}, "energy_without_thermal_terms_by_ωB97M-V_kJ_per_mol": -78.9}, "other_saddles_or_held_points": {"about": "These are the structures' own B3LYP-D4 energies, with no thermal terms, above the reactants' complex. None is on the paths above.", "list": [{"between": ["the reactants' complex", "an adduct"], "is_a_saddle": true, "energy_kJ_per_mol": 56.9, "changing_bonds_ang": ["Si–O 2.25"]}, {"between": ["the products' complex", "an adduct"], "is_a_saddle": true, "energy_kJ_per_mol": 114.6, "changing_bonds_ang": ["Si–H 1.70", "H–H 1.02", "O–H 1.03", "O–H 1.20", "O–H 1.54"]}]}, "starts_in_the_search": 9572, "series": ["Si–H, with H or OH on the centre, in which what changes is the number of OH groups on the centre", "SiH(OH)₂–H with each etchant"], "structures_ang": {"the separate cluster": ["O 0.505 1.329 0.428", "Si -0.413 0.095 -0.174", "O 0.487 -1.101 -0.873", "H 0.934 1.222 1.292", "H -1.244 -0.478 0.908", "H -1.193 0.689 -1.272", "H 0.925 -1.757 -0.309"], "the reactants' complex": ["O 1.248 0.812 -1.455", "Si 1.807 1.390 -0.020", "O 0.823 0.972 1.237", "H 1.892 2.857 -0.192", "O -2.345 -0.261 -1.060", "O -1.769 1.473 0.966", "O 0.051 -1.620 -1.194", "O 0.514 -1.794 1.477", "H 0.881 -0.108 -1.464", "H 3.127 0.818 0.332", "H -0.147 1.218 1.167", "H -1.542 -0.826 -1.155", "H -3.060 -0.874 -0.832", "H -2.027 0.869 0.221", "H -1.961 2.368 0.647", "H 0.236 -2.409 -1.726", "H 0.254 -1.857 -0.252", "H 0.674 -0.824 1.531", "H 1.343 -2.203 1.770"], "saddle 1": ["O -1.141 1.240 1.575", "Si 0.067 1.952 0.576", "O 0.764 3.464 0.956", "H -0.932 2.653 -0.321", "O 0.536 0.938 -0.859", "O 0.880 -1.415 -0.414", "O -0.800 -1.483 1.652", "O -0.068 -2.899 -2.432", "H -2.048 1.494 1.343", "H 1.140 1.183 1.316", "H 1.533 3.396 1.544", "H -0.015 1.061 -1.650", "H -0.715 -2.412 -2.967", "H 0.732 -0.238 -0.679", "H 0.277 -1.570 0.373", "H -0.965 -0.508 1.717", "H -0.399 -1.732 2.499", "H 0.626 -3.157 -3.060", "H 0.527 -1.966 -1.169"], "intermediate 1": ["O 0.457 -1.684 2.817", "Si 0.688 -1.205 1.187", "O 2.098 -0.332 0.671", "H 1.349 -2.551 0.914", "O 1.461 1.428 -1.294", "O -2.603 2.065 -0.560", "O -0.884 0.425 -1.619", "O -0.514 -1.522 -0.062", "H 0.009 -1.008 3.348", "H -0.009 0.130 1.418", "H 2.831 -0.912 0.409", "H 2.062 1.303 -2.046", "H 1.790 0.812 -0.583", "H -2.501 2.094 0.406", "H -3.523 1.790 -0.705", "H 0.034 0.885 -1.577", "H -1.565 1.055 -1.203", "H -0.386 -2.363 -0.529", "H -0.794 -0.410 -0.992"], "saddle 2": ["O 1.138 -1.277 0.184", "Si 0.292 -0.562 1.466", "O 1.647 -0.312 2.508", "H -1.074 -0.752 0.476", "O -1.533 0.034 -1.557", "O 0.738 -0.923 -2.491", "O -0.989 2.491 -0.776", "O -0.058 1.087 1.370", "H 2.082 -1.391 0.379", "H -0.466 -1.459 2.376", "H 1.910 -1.093 3.016", "H -1.290 -0.397 -0.453", "H -0.735 -0.292 -2.077", "H -1.399 1.022 -1.418", "H 0.966 -1.133 -1.550", "H -0.659 2.085 0.065", "H -1.757 3.026 -0.523", "H 0.512 1.626 1.942", "H 0.675 -1.779 -2.940"], "the products' complex": ["O 1.003 -0.132 1.562", "Si -0.014 1.186 1.540", "O -1.401 0.659 0.857", "H -1.723 -2.311 1.336", "O 0.832 -2.002 -0.508", "O -0.847 -0.216 -1.666", "O 0.801 1.988 -1.918", "O 0.681 2.432 0.744", "H 1.930 0.008 1.809", "H -0.315 1.645 2.902", "H -1.352 0.329 -0.076", "H 0.389 -2.797 -0.177", "H 0.929 -1.420 0.280", "H -0.281 -0.980 -1.381", "H -1.474 -0.561 -2.319", "H -1.864 -3.048 1.465", "H 0.232 1.185 -1.978", "H 1.673 1.704 -2.233", "H 0.801 2.331 -0.240"]}, "run_times": ["search by a learned potential (OrbMol-v2) plus a model of solvation, 2 runs (12 to 19 atoms): 287 to 1,438 s each on 16 vCPUs (AMD EPYC).", "convergence of saddles, with the descents to their ends, by B3LYP-D4 in C-PCM water, in PySCF, 4 runs (19 atoms): 317 to 729 s each on 4 vCPUs (AMD EPYC, Intel Xeon).", "relaxation of the lowest candidates by B3LYP-D4 in C-PCM water, in PySCF, 8 runs (2 to 19 atoms): 12 to 380 s each on 4 vCPUs (AMD EPYC, Intel Xeon).", "vibrations by B3LYP-D4 in C-PCM water, in PySCF, 5 runs (19 atoms): 180 to 311 s each on 16 vCPUs (AMD EPYC, Intel Xeon).", "def2-TZVPD single points in PySCF, in four functionals in SMD water, and in ωB97M-V also in C-PCM and a vacuum, 11 runs (2 to 19 atoms): 5 to 371 s each on 4 vCPUs (AMD EPYC, Intel Xeon).", "search by a learned potential (OrbMol-v2) plus a model of solvation, 4 runs (2 to 8 atoms): 10 to 155 s each on 4 vCPUs (AMD EPYC).", "vibrations by B3LYP-D4 in C-PCM water, in PySCF, 5 runs (2 to 12 atoms): 4 to 235 s each on 4 vCPUs (AMD EPYC, Intel Xeon)."]}